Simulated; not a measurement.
{"formula": "Co3O4", "space_group": "Fd-3m", "property": "relaxed structure and ground state", "method": {"name": "B3LYP", "program": "dft", "in_general": "The crystal is relaxed with density functional theory in a plane-wave PAW code, using B3LYP, a hybrid functional that was fitted to molecules, with a fifth of exact exchange, with spin. DFT starts from a learned potential's guess (PET-MAD or PET-OMat) where that lies near the starting structure, and from the starting structure too where the guess goes far. A few collinear magnetic orders are tried wherever a moment survives, and the relaxation keeps the starting symmetry unless such an order lowers it. All this is at 0 K, for perfectly ordered crystals, without zero-point energy, spin–orbit coupling, a Hubbard U or long-range dispersion forces. Here r²SCAN relaxes each crystal first and searches its magnetic orders. B3LYP then relaxes it again on a coarser k-mesh, and its energy is corrected to the usual mesh by the change that r²SCAN shows between the two. In HSE06, where we tested it, that leaves an error of about 2 meV per atom in an insulator, and up to 20 in a metal. Where both functionals give a crystal no moments and a gap of over 0.15 eV, and r²SCAN shows that the coarser mesh displaces its structure, that is corrected in the same way.", "caveats": ["The hcp Co that was compared keeps the crystal's symmetry. In our tests in HSE06, a state of its d orbitals with lower symmetry lay up to 0.11 eV per atom below that, though still above fcc Co."]}, "notes": ["The hcp Co that was compared keeps the crystal's symmetry. In our tests in HSE06, a state of its d orbitals with lower symmetry lay up to 0.11 eV per atom below that, though still above fcc Co."], "values": {"volume_Å3_per_atom": 9.61, "density_g_per_cm3": 5.94, "formation_energy_eV_per_atom": -1.556, "band_gap_eV": 3.57, "least_direct_gap_eV": 3.64, "magnetic_order": "antiferromagnetic", "net_spin_moment_μB_per_formula_unit": 0.0, "largest_atomic_spin_moment_μB": 2.46}, "structure": {"origin_choice": 2, "cell": {"a": 8.135}, "sites": [["Co", "8a", 0.125, 0.125, 0.125], ["Co", "16d", 0.5, 0.5, 0.5], ["O", "32e", 0.2643, 0.2643, 0.2643]], "relaxed_in": "B3LYP", "starting_structure": "a measured one from the Crystallography Open Database", "before_relaxation": {"space_group": "Fd-3m", "origin_choice": 2, "cell": {"a": 8.082}, "sites": [["Co", "8a", 0.125, 0.125, 0.125], ["Co", "16d", 0.5, 0.5, 0.5], ["O", "32e", 0.2627, 0.2627, 0.2627]]}}, "measured": ["Measured at 301 K: a = 8.082 Å (Physics and Chemistry of Minerals 17, 168, 1990; COD 9005887). The relaxed volume is 2.0% larger. In the measured cell, the relaxed fractional coordinates put every atom within 0.03 Å of its measured place."], "notes_on_the_results": {"notes": ["Relaxed Co₃O₄: space group Fd-3m, 14 atoms in the primitive cell, 9.61 Å³ per atom, 5.94 g/cm³", "Neighbours: Co1 has 4 O at 1.96 Å [CoO₄ tetrahedron]. Co2 has 6 O at 1.92 Å [CoO₆ octahedron, angles 83 to 97°]. O has 4 Co (3 at 1.92 and 1 at 1.96 Å). The shortest Co–Co distance is 2.88 Å.", "Formation energy: −1.556 eV per atom, from ferromagnetic fcc Co (space group Fm-3m; B3LYP puts this form 191 meV per atom lower than hcp Co) and O₂ molecules.", "Magnetism: antiferromagnetic, with no net moment. Spins are opposed in 3/4 of the Co1–Co1 pairs at 3.52 Å. The spins form (111) layers 1.2 to 3.5 Å apart, two up and two down. The moments within atomic spheres, whose radii are about 0.4 of each atom's shortest bond and so grow with it, are Co1 ±2.46, O ±0.04 μB. r²SCAN searched the magnetic orders from 11 collinear starts, and its best with opposed spins was then relaxed in B3LYP, as were parallel spins. In B3LYP it lies 9.8 meV per magnetic atom below them. In r²SCAN itself, the best order with opposed spins lies 22 meV per magnetic atom below parallel spins.", "r²SCAN had relaxed the crystal to 9.30 Å³ per atom.", "Band gap (B3LYP): 3.57 eV, indirect. The least direct gap is 3.64 eV. That is in the zone of the magnetic cell, which is twice as large as the crystal's primitive cell and folds its bands. On this structure r²SCAN's gap is 1.32 eV, and its least direct gap is 1.36 eV."]}, "run_times": {"this_calculation": ["r²SCAN single point, 17 runs: from 3 s (14 atoms, 4×4×4 k-mesh, light settings) to 90 s (28 atoms, 32 k-points, spin-polarised) on 4 vCPUs, summing to 7.6 min.", "r²SCAN single point, 2 runs (28 atoms, spin-polarised): 27 s (196 k-points) and 74 s (256 k-points) on 16 vCPUs.", "r²SCAN relaxation (14 atoms, 4×4×4 k-mesh, spin-polarised, 4 steps): 30 s on 4 vCPUs (Intel Xeon).", "B3LYP single point, 2 runs (28 atoms, 32 k-points, spin-polarised): 2.2 to 2.6 min each on 32 vCPUs (Intel Xeon).", "B3LYP single point, 2 runs (14 atoms, 4×4×4 k-mesh, spin-polarised): 43 to 88 s each on 16 vCPUs.", "PBEsol+U single point, 4 runs (spin-polarised): from 5 s (14 atoms, 3×3×3 k-mesh) to 24 s (28 atoms, 16 k-points) on 4 vCPUs, summing to 58 s.", "PBEsol+U search for the lowest filling of the orbitals, 2 runs (spin-polarised, light settings): 48 s (14 atoms, 3×3×3 k-mesh) and 1.9 min (28 atoms, 16 k-points) on 4 vCPUs (Intel Xeon).", "B3LYP relaxation (28 atoms, 32 k-points, spin-polarised, 5 steps): 9.4 min on 32 vCPUs (AMD EPYC).", "B3LYP relaxation (14 atoms, 4×4×4 k-mesh, spin-polarised, 5 steps): 1.8 min on 16 vCPUs (AMD EPYC).", "r²SCAN single point with band energies, 3 runs (28 atoms, 196 k-points, spin-polarised): from 35 s (bands at 33 k-points) to 62 s (bands at 30 k-points) on 16 vCPUs, summing to 2.2 min.", "B3LYP single point with band energies (28 atoms, 32 k-points, bands at 1 k-point, spin-polarised): 3.8 min on 16 vCPUs (AMD EPYC).", "Together these used 11 vCPU-hours."]}}